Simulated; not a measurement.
{"formula": "Hf2SbSe6", "space_group": "C2/m", "property": "orbital make-up of the electronic states", "method": {"name": "r²SCAN+rVV10, with Löwdin's projections of the states", "program": "our DFT code", "known_error": "In our tests on 61 crystals, our DFT code and VASP agreed within 0.05 eV on a centre and 1 point on a share nine times in ten, but another choice of orbitals often changes a share by 10 to 60% of itself, and typically moves a centre by 0.1 eV, or by 0.3 for an early metal's d and 0.7 for a metal's p."}, "notes": ["Our DFT code projects the states on free atoms' orbitals, made orthogonal by Löwdin's method, and our own script averages over energy, so counts and shares are approximate.", "A shell's centre is the mean energy of the middle 80% of its filled states, over all its element's atoms, and its marks are the means around their 10% and 90% points. Its count includes its share of the bonds, so a formally empty shell has one too.", "Energies are from the Fermi level, and states are counted down to −17 eV. A shell may have gaps between its marks, so its centre is a mean and needn't be a level. Weight in a distant band can pull a mark far out, and the centre too.", "Densities of states are of both spins, and are converged to about 5%, except beside narrow peaks and in dips. Those at the Fermi level are averaged over about 0.1 eV, so beside a steep edge they take in its tail.", "The rest of the states lies in shells that aren't named, such as most elements' outer s, or in no orbital, as between the atoms. Most metals' empty p shells aren't projected on, so their neighbours' counts and shares take in part of that weight.", "These states are calculated without spin–orbit coupling, which would split Hf 5d, Sb 5p and Se 4p."], "structure": {"cell": {"a": 17.075, "b": 3.746, "c": 7.623, "beta": 103.47}, "sites": [["Hf", "4i", 0.3295, 0, 0.6609], ["Sb", "2a", 0, 0, 0], ["Se", "4i", 0.1668, 0, 0.0894], ["Se", "4i", 0.1698, 0, 0.5902], ["Se", "4i", 0.4926, 0, 0.7327]], "relaxed_in": "r²SCAN+rVV10", "starting_structure": "a calculated one from the Alexandria database"}, "values": {"filled_shells": {"Hf 5d": {"electrons_per_atom": 2.6, "centre_eV": null, "lower_mark_eV": null, "upper_mark_eV": -1.4}, "Sb 5s": {"electrons_per_atom": 1.7, "centre_eV": -9.15, "lower_mark_eV": -14.1, "upper_mark_eV": -2.3}, "Sb 5p": {"electrons_per_atom": 2.5, "centre_eV": null, "lower_mark_eV": null, "upper_mark_eV": -2.6}, "Se 4p": {"electrons_per_atom": 4.5, "centre_eV": -2.59, "lower_mark_eV": -4.6, "upper_mark_eV": -0.9}}, "states_at_the_fermi_level_per_eV_per_atom": 0.22, "mean_states_per_eV_per_atom_in_ranges_from_the_fermi_level": {"−1.5 to 0 eV": 0.54, "−0.3 to 0 eV": 0.21, "0 to 0.3 eV": 0.23, "0 to 1.5 eV": 0.14}, "shares_at_the_fermi_level_percent": {"Se 4p": 60, "Hf 5d": 19, "Sb 5s": 18, "Sb 5p": 1, "the rest": 2}, "states_at_the_fermi_level_per_eV_per_atom_of_its_element": {"Hf 5d": 0.18, "Sb 5s": 0.35, "Sb 5p": 0.018, "Se 4p": 0.2}}, "ground_state": {"method": "r²SCAN+rVV10", "program": "our DFT code", "energy_above_hull_meV_per_atom": 42, "magnetic_order": "none"}, "notes_on_the_results": {"notes": ["Part of Hf 5d lies far down, among the s bands, which pull its lower mark down to −10.9 eV, and can pull its centre too, which comes out at −3.55 eV, so neither is given as a value.", "Part of Sb 5p lies far down, among the s bands, which pull its lower mark down to −13.0 eV, and can pull its centre too, which comes out at −5.14 eV, so neither is given as a value.", "Within 1.5 eV of the Fermi level the density of states, per eV and atom and averaged over about 0.1 eV, is highest (0.91) at −1.35 eV. Unaveraged, it is under 0.002, as in a gap or a very light band, from about +0.63 to +0.88 eV."]}, "run_times": {"this_property": ["Our DFT code, r²SCAN+rVV10 single point with density of states (9 atoms, 500 k-points, 2,916-point k-mesh for the density of states): 90 s on 16 vCPUs (AMD EPYC)."]}}